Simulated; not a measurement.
{"formula": "Cu2GeO3", "space_group": "Cc", "property": "Seebeck coefficient against doping and temperature", "of": {"carriers": "electrons"}, "method": {"name": "Boltzmann equation at a constant relaxation time, on r²SCAN's bands with spin–orbit coupling", "program": "The DFT code and BoltzTraP2 26.3.1", "known_error": "In our tests on 18 doped crystals with gaps under 1 eV in r²SCAN, it missed 76 measured coefficients by 24 μV/K in the median, and nine in ten by under 100."}, "notes": ["BoltzTraP2 interpolated the bands from 217 k-points that symmetry leaves distinct, and misses further points near the edges by about 1 meV.", "The undoped values hang on the gap, and the coefficient above all on the assumption that electrons and holes have the same relaxation time.", "Each mass is that of one parabolic band with as many electrons and the same conductivity or Seebeck coefficient. Those are of the electrons alone, and count the undoped crystal's own among them.", "The values without an axis are for grains of all orientations side by side. In so low a symmetry the axes are the conductivity's principal ones, which are found anew at each doping and temperature.", "While one sign of carrier conducts, the coefficient depends on how the relaxation time changes with energy, and not on its length. The second set of values has scattering in proportion to the density of states, which in doped crystals missed measurements by more, nearly always falling short, and sometimes had the wrong sign.", "The highest power factor is sought among the dopings of 10¹⁷ to 10²¹ per cm³ that give the coefficient the carriers' own sign, and leave the Fermi level within 0.5 eV of the gap.", "Doping only moves the Fermi level in the static crystal's bands, which is crude at 10²¹ per cm³. Phonon drag and polarons are left out, and whether the crystal can be so doped or so heated isn't calculated.", "The remaining notes are on the crystal's structure and ground state.", "r²SCAN binds monovalent Cu in oxides too weakly against divalent Cu and the metal, by about 0.1 eV for each Cu atom in our test against measurement. So it makes Cu₂O unstable against CuO and Cu, though the real one is stable.", "r²SCAN puts Cu's and Ag's filled d levels too high, so such a compound's gap is typically 0.8 to 1.5 eV too narrow, and can close."], "caution": "Some of these results are doubtful; see the notes after them.", "structure": {"cell": {"a": 5.486, "b": 10.647, "c": 5.364, "beta": 107.81}, "sites": [["Cu", "4a", 0, 0.1282, 0], ["Cu", "4a", 0.1721, 0.197, 0.6086], ["Ge", "4a", 0.556, 0.0827, 0.4561], ["O", "4a", 0.1832, 0.4618, 0.2957], ["O", "4a", 0.2072, 0.2769, 0.9268], ["O", "4a", 0.2228, 0.0807, 0.3657]], "relaxed_in": "r²SCAN", "starting_structure": "a calculated one from the Open Quantum Materials Database"}, "values": {"net_doping_per_cm3": [1e+18, 1e+19, 1e+20, 1e+21], "seebeck_coefficient_microvolt_per_K": {"300 K": [-443, -259, -94, -21], "600 K": [-246, -260, -159, -43], "900 K": [-200, -201, -182, -63]}, "seebeck_coefficient_with_scattering_by_density_of_states_microvolt_per_K": {"300 K": [-404, -216, -68, -11], "600 K": [-286, -256, -123, -22], "900 K": [-208, -202, -151, -35]}, "seebeck_coefficient_by_axis_microvolt_per_K": {"best conducting": {"300 K": [-440, -257, -93, -21], "600 K": [-228, -250, -157, -41], "900 K": [-189, -191, -178, -61]}, "second": {"300 K": [-450, -258, -94, -21], "600 K": [-325, -297, -159, -43], "900 K": [-245, -240, -190, -64]}, "third": {"300 K": [-439, -262, -97, -23], "600 K": [-186, -231, -162, -45], "900 K": [-166, -172, -179, -66]}}, "conductivity_over_relaxation_time_1e18_per_ohm_m_s": {"300 K": [0.042, 0.4, 4.0, 36], "600 K": [0.5, 0.69, 4.0, 36], "900 K": [2.3, 2.5, 4.7, 35]}, "conductivity_over_relaxation_time_by_axis_1e18_per_ohm_m_s": {"best conducting": {"300 K": [0.057, 0.54, 5.3, 46], "600 K": [0.68, 0.94, 5.3, 46], "900 K": [3.1, 3.3, 6.2, 45]}, "second": {"300 K": [0.04, 0.39, 3.9, 35], "600 K": [0.44, 0.65, 3.8, 35], "900 K": [2.1, 2.2, 4.5, 34]}, "third": {"300 K": [0.028, 0.27, 2.8, 27], "600 K": [0.37, 0.5, 2.8, 27], "900 K": [1.7, 1.8, 3.4, 27]}}, "undoped_seebeck_coefficient_microvolt_per_K": {"300 K": -392, "600 K": -243, "900 K": -200}, "undoped_seebeck_coefficient_with_scattering_by_density_of_states_microvolt_per_K": {"300 K": -542, "600 K": -290, "900 K": -208}, "undoped_seebeck_coefficient_by_axis_microvolt_per_K": {"best conducting": {"300 K": -349, "600 K": -223, "900 K": -188}, "second": {"300 K": -588, "600 K": -328, "900 K": -245}, "third": {"300 K": -253, "600 K": -179, "900 K": -165}}, "undoped_conductivity_over_relaxation_time_1e18_per_ohm_m_s": {"300 K": 0.0087, "600 K": 0.48, "900 K": 2.3}, "undoped_conductivity_over_relaxation_time_by_axis_1e18_per_ohm_m_s": {"best conducting": {"300 K": 0.012, "600 K": 0.66, "900 K": 3.1}, "second": {"300 K": 0.0073, "600 K": 0.42, "900 K": 2.1}, "third": {"300 K": 0.0065, "600 K": 0.36, "900 K": 1.7}}, "undoped_carriers_of_each_sign_per_cm3": {"300 K": 1.9e+17, "600 K": 1.1e+19, "900 K": 5.4e+19}, "fermi_level_above_the_conduction_band_bottom_eV": {"300 K": [-0.07, -0.01, 0.1, 0.48], "600 K": [-0.07, -0.04, 0.08, 0.48], "900 K": [-0.01, -0.01, 0.07, 0.47]}, "conductivity_mass_in_electron_masses": {"300 K": [0.7, 0.7, 0.71, 0.78], "600 K": [0.71, 0.71, 0.72, 0.79], "900 K": [0.72, 0.72, 0.73, 0.79]}, "seebeck_mass_in_electron_masses": {"300 K": [0.73, 0.73, 0.72, 0.71], "600 K": [0.72, 0.72, 0.72, 0.71], "900 K": [0.72, 0.72, 0.72, 0.72]}, "highest_power_factor_over_relaxation_time_1e10_W_per_m_K2_s": {"300 K": 3.7, "600 K": 10, "900 K": 18}, "doping_at_that_power_factor_per_cm3": {"300 K": 5e+19, "600 K": 2e+20, "900 K": 3e+20}, "seebeck_coefficient_at_that_power_factor_microvolt_per_K": {"300 K": -131, "600 K": -131, "900 K": -128}, "gap_of_these_bands_eV": 0.32}, "ground_state": {"method": "r²SCAN", "program": "dft", "energy_above_hull_meV_per_atom": 182, "magnetic_order": "none"}, "notes_on_the_results": {"notes": ["The undoped crystal's own electrons and holes change the coefficient by 10 μV/K or more up to 10¹⁸ per cm³ at 300 K, up to 10¹⁹ at 600 K and up to 10²⁰ at 900 K, and the second set's often at heavier doping and lower temperature too. Those values hang on the gap, and on giving electrons and holes the same relaxation time. r²SCAN usually makes a gap too narrow. HSE06 gives these bands a gap of 1.53 eV.", "The bands have a gap of 0.32 eV, against a gap of 0.34 eV without spin–orbit coupling.", "Within 0.3 eV of their bottom, the conduction bands have minima at Γ (one valley).", "The remaining notes are on the crystal's structure and ground state.", "The crystal's relaxation moved far from the starting structure.", "Another structure of this formula, one built by analogy in space group P2_12_12_1, lies 12 meV per atom below the crystal."]}, "run_times": {"this_property": ["r²SCAN+SOC single point with band energies, 3 runs (12 atoms, 135 k-points): from 23 s (bands at 46 k-points) to 47 s (bands at 127 k-points) on 16 vCPUs (AMD EPYC), summing to 1.7 min.", "BoltzTraP2, band interpolation and Boltzmann transport (12 atoms, 24 bands, 217 irreducible k-points): 11 s on 4 vCPUs (AMD EPYC).", "BoltzTraP2, band interpolation and search for valleys (12 atoms, 24 bands, 217 irreducible k-points): 4 s on 4 vCPUs (AMD EPYC).", "Together these used 28 vCPU-minutes."]}}